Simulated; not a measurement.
{"formula": "SmOF", "space_group": "Pnma", "property": "lattice thermal conductivity", "of": {"temperature_K": 300}, "method": {"name": "the phonons' Boltzmann equation with three-phonon, four-phonon and isotope scattering, and wave-like tunnelling between branches, on forces from r²SCAN", "program": "Our DFT code, phono3py 4.13 and FourPhonon 1.3, with our own scripts for the force constants", "known_error": "In our test of r²SCAN near 300 K on 7 crystals with such strongly damped phonons, it was typically a factor of 1.4 from the measured value, and mostly too low."}, "notes": ["The crystal is taken as perfectly ordered, and any mixing of its elements on one kind of site, as in a solid solution, would usually lower the conductivity, and greatly if their masses differ widely.", "The conductivity is a mean over directions, for the perfect lattice as it is at 0 K, whether or not that survives to this temperature.", "The force constants were fitted to the forces in 118 randomly displaced supercells, with Born charges found by perturbation theory in our DFT code with r²SCAN.", "The strongest bonds set the cubic forces' share, which says little of a loosely held atom.", "The carriers' medians are weighted by the heat that each mode carries, and that of the free path needn't be the product of the other two. These medians follow whichever modes still carry the heat, so more scattering can raise them.", "Branches are counted from the lowest at each wavevector.", "The phonons' mesh has 637 wavevectors, and a listed mode's share of the heat is that of all its equivalent wavevectors together. The modes nearest Γ also stand for the longer waves that the mesh misses, so their shares, and those of the lowest frequencies, depend on the mesh. The four-phonon rates are sampled at random, so the lifetime and share of a mode that is scattered mostly that way can be far off.", "Tunnelling between branches is in the conductivity, and is left out of the shares of the heat and of the medians.", "The 4f levels of Sm, which scatter phonons and hold heat in a real crystal, are left out.", "Wavevectors q are in the reciprocal axes of the conventional cell.", "Our tests of these vibrations against measurement had no crystal with a partly filled 4f shell in the core.", "The remaining notes are on the crystal's structure and ground state.", "Sm is calculated as trivalent, with its 4f electrons held in the core, so their moment and levels are left out. Its PAW file is pslibrary's, regenerated with an added f projector that was set by agreement with VASP.", "Sm's empty 4f level may really lie below the conduction band, and narrow the gap.", "The gap in r²SCAN is usually too narrow, unless a real 4f level lies inside it."], "caution": "Some of these results are doubtful; see the notes after them.", "structure": {"cell": {"a": 6.166, "b": 3.758, "c": 6.846}, "sites": [["Sm", "4c", 0.2232, 0.25, 0.0999], ["O", "4c", 0.35, 0.25, 0.419], ["F", "4c", 0.4783, 0.25, 0.8376]], "relaxed_in": "r²SCAN", "starting_structure": "a calculated one from the Open Quantum Materials Database"}, "values": {"conductivity_W_per_m_K": 2.2, "conductivity_by_axis_W_per_m_K": {"a": 1.9, "b": 2.4, "c": 2.4}, "isotopically_pure_conductivity_W_per_m_K": 2.2, "conductivity_in_100_nm_grains_W_per_m_K": 1.9, "conductivity_by_axis_within_one_100_nm_grain_W_per_m_K": {"a": 1.7, "b": 2.2, "c": 1.9}, "frequency_below_which_heat_is_carried_in_100_nm_grains_cm-1": {"50%": 81, "90%": 313}, "percent_of_heat_by_the_lowest_three_branches_in_100_nm_grains": 50, "lattice_thermal_diffusivity_mm2_per_s": 0.84, "isochoric_heat_capacity_MJ_per_m3_K": 2.65, "heat_carriers": {"median_free_path_nm": 5.2, "median_speed_km_per_s": 2.2, "median_lifetime_ps": 2.2, "percent_of_heat_capacity_that_carries_half_the_heat": 1.9}, "frequency_below_which_heat_is_carried_cm-1": {"50%": 68, "90%": 289}, "percent_of_heat_by_frequency_cm-1": {"0 to 50": 37, "50 to 100": 28, "100 to 150": 12, "150 to 200": 8, "200 to 250": 4, "250 to 300": 2, "300 to 350": 2, "350 to 400": 0, "400 to 450": 4, "over 450": 2}, "percent_of_heat_by_branch": {"1": 13, "2": 22, "3": 21, "4": 7, "5": 4, "6": 2, "7 to 36": 31}, "modes_that_carry_the_most_heat": [{"branch": 3, "at": "q = (0, 0, 1/7)", "equivalent_wavevectors": 2, "frequency_cm-1": 39, "speed_km_per_s": 5.5, "lifetime_ps": 26, "percent_of_heat": 6.2}, {"branch": 2, "at": "q = (1/7, 1/13, 0)", "equivalent_wavevectors": 4, "frequency_cm-1": 27, "speed_km_per_s": 2.5, "lifetime_ps": 31, "percent_of_heat": 2.9}, {"branch": 3, "at": "q = (0, 1/13, 0)", "equivalent_wavevectors": 2, "frequency_cm-1": 35, "speed_km_per_s": 5.0, "lifetime_ps": 15, "percent_of_heat": 2.8}, {"branch": 3, "at": "q = (1/7, 0, 1/7)", "equivalent_wavevectors": 4, "frequency_cm-1": 54, "speed_km_per_s": 5.1, "lifetime_ps": 7.3, "percent_of_heat": 2.7}, {"branch": 3, "at": "q = (0, 1/13, 1/7)", "equivalent_wavevectors": 4, "frequency_cm-1": 50, "speed_km_per_s": 4.8, "lifetime_ps": 6.6, "percent_of_heat": 2.1}, {"branch": 2, "at": "q = (0, 1/13, 1/7)", "equivalent_wavevectors": 4, "frequency_cm-1": 25, "speed_km_per_s": 2.6, "lifetime_ps": 22, "percent_of_heat": 2.0}, {"branch": 3, "at": "q = (1/7, 0, 0)", "equivalent_wavevectors": 2, "frequency_cm-1": 37, "speed_km_per_s": 4.6, "lifetime_ps": 8.9, "percent_of_heat": 1.7}, {"branch": 2, "at": "q = (0, 0, 1/7)", "equivalent_wavevectors": 2, "frequency_cm-1": 18, "speed_km_per_s": 2.6, "lifetime_ps": 28, "percent_of_heat": 1.5}], "heat_capacity_weighted_anharmonic_linewidth_percent_of_frequency": 4.1, "cubic_forces_at_classical_thermal_displacements_percent_of_harmonic": 14, "four_phonon_percent_of_heat_carrying_phonons_scattering": 23, "tunnelling_percent_of_conductivity": 17}, "ground_state": {"method": "r²SCAN", "program": "our DFT code", "energy_above_hull_meV_per_atom": 35, "magnetic_order_without_4f_moments": "none"}, "notes_on_the_results": {"notes": ["The conductivity would be 28% higher without four-phonon scattering, and unchanged in the relaxation-time approximation.", "Our own correction for the longest sound waves, which phono3py's mesh samples poorly, gives 10% of the conductivity.", "The grains' walls are taken to scatter every phonon. The conductivity in grains includes 0.38 W/(m K) of tunnelling, which was calculated again with the walls' scattering added to the modes' widths. The values by axis within one grain include tunnelling.", "Tunnelling isn't calculated again for the mean values without four-phonon scattering and with one isotope of each element, but is held at 0.38 W/(m K).", "By the fitted force constants, the lowest optical mode at Γ is 80 cm⁻¹, moving the atoms mostly along b, with 93% of its kinetic energy on Sm; and the lowest mode of the waves that double the cell, at q = (0, 0, 1/2), is 52 cm⁻¹, moving the atoms mostly along b, with 84% of its kinetic energy on Sm. A mode can be low because its atoms are heavy, so these shares needn't show which atom is held most loosely.", "At 300 K its phonons are strongly damped. Heat then also shifts their frequencies, which is left out, and can change the value by a third or more.", "A separate calculation of its harmonic spectrum, by frozen waves, found no imaginary mode at its own wavevectors.", "The remaining notes are on the crystal's structure and ground state.", "The crystal lies 35 meV per atom above another structure of this formula, one from the Materials Project in space group R-3m."]}, "run_times": {"this_property": ["Drawing of randomly displaced supercells: 2 s on 4 vCPUs (Intel Xeon).", "Our DFT code, r²SCAN single point, 86 runs: from 10 s (48 atoms, 4 k-points) to 50 s (48 atoms, 2×2×2 k-mesh) on 4 vCPUs (Intel Xeon), summing to 36 min.", "Our DFT code, r²SCAN single point, 36 runs: from 5 s to 43 s (both of those: 60 atoms, 8 k-points) on 16 vCPUs, summing to 7.0 min.", "Our DFT code, r²SCAN DFPT permittivity and Born charges with their ground state (12 atoms, 60 k-points): 72 s on 16 vCPUs (Intel Xeon).", "phono3py and FourPhonon, phonon Boltzmann transport with three-phonon scattering and randomly sampled four-phonon processes, after a fit of force constants to given forces (12 atoms, 637 three-phonon q-points): 2.3 min on 16 vCPUs (AMD EPYC).", "Together these used 5.2 vCPU-hours."]}}